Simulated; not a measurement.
{"formula": "TiP2H8Br6", "space_group": "P-3m1", "property": "relaxed structure and formation energy", "method": {"name": "r²SCAN+rVV10", "program": "dft", "known_error": "On molecular and organic crystals with hydrogen in our tests, none with a Hubbard U, it put 14 formation energies 0.1 eV per atom below their measured enthalpies, and made volumes 5% too small, on average. Its competing phases and elements may have used any of our builds. Put on one zero, their energies agreed within 0.13 meV per atom in nine of ten, but about one magnetic run in fifty ended in another state."}, "notes": ["A learned potential took the relaxation's first steps, and DFT finished it. No distortion of lower symmetry was looked for, except any that an order of spins or orbitals brings, so the crystal may be unstable against one.", "The hull is built from a list of measured and predicted phases of these elements, in the same method. Most of those were relaxed by a learned potential and then loosely by DFT, which in a few left the potential's cell as it was.", "In our tests the cohesive energies of 22 transition metals missed by 0.4 eV per atom on average, and a compound carries its elements' errors in proportion.", "The formation energy leaves out zero-point energy, which matters with so much hydrogen.", "The cohesive energy is relative to free atoms, and not to free molecules.", "A label such as H1 counts that element's sites, in the structure's order.", "Our list of phases has no other structure of this formula, so none was compared."], "caution": "Some of these results are doubtful; see the notes after them.", "values": {"formation_energy_eV_per_atom": -0.551, "energy_above_hull_meV_per_atom": 3, "cohesive_energy_eV_per_atom": 2.88, "band_gap_eV": 1.87, "gap_is_direct": false, "least_direct_gap_eV": 1.89, "density_g_per_cm3": 3.18, "volume_Å3_per_atom": 18.34, "magnetic_order": "none", "dimensions_of_bonding": 0, "is_polar": false, "nearest_neighbours_Å": {"P–H": 1.4, "Ti–Br": 2.52}, "neighbours": {"Ti": "6 Br at 2.52 Å [TiBr₆ octahedron]", "P": "4 H at 1.40 Å", "H1": "1 P at 1.40 Å", "H2": "1 P at 1.40 Å", "Br": "1 Ti at 2.52 Å"}, "lowest_mixture_of_other_formulas": [{"formula": "PH4Br", "space_group": "P4/nmm", "share_of_atoms": 0.706, "formation_energy_eV_per_atom": -0.229, "structure_is_from": "the Materials Project"}, {"formula": "TiBr4", "space_group": "C2/c", "share_of_atoms": 0.294, "formation_energy_eV_per_atom": -1.336, "structure_is_by_analogy": true}], "energy_above_that_mixture_meV_per_atom": 3}, "structure": {"cell": {"a": 7.477, "c": 6.441}, "sites": [["Ti", "1a", 0, 0, 0], ["P", "2d", "1/3", "2/3", 0.2876], ["H", "2d", "1/3", "2/3", 0.0698], ["H", "6i", 0.2313, 0.7687, 0.3597], ["Br", "6i", 0.1596, 0.8404, 0.777]], "relaxed_in": "r²SCAN+rVV10", "before_relaxation": {"source": "a calculated one, made by putting other elements into a structure from the Materials Project or the Crystallography Open Database and relaxing it with the learned potential PET-OMat", "space_group": "P-3m1", "cell": {"a": 7.716, "c": 6.594}, "sites": [["Ti", "1a", 0, 0, 0], ["P", "2d", "1/3", "2/3", 0.2743], ["H", "2d", "1/3", "2/3", 0.0602], ["H", "6i", 0.2332, 0.7668, 0.3436], ["Br", "6i", 0.1551, 0.8449, 0.7783]]}}, "notes_on_the_results": {"notes": ["The strongest bonds, judged by their lengths, form separate TiBr₆ and PH₄ groups, and the shortest contact between those is H–Br at 2.80 Å. Between atoms other than H it is P–Br at 3.76 Å.", "The formation energy is relative to ω-Ti (lower in r²SCAN+rVV10 than its usual form), black P (measured enthalpies usually start from red P or else from white P, which lies higher), H₂ molecules and solid Br₂.", "The TiBr₄ in the mixture lies 3 meV per atom below a measured form, which is in space group Pa-3 (COD 1535632).", "No moments survive from a start with parallel spins.", "The band gap is indirect, from Γ to L. The least direct gap lies at Γ.", "In our tests on crystals of molecules, so narrow a gap in r²SCAN+rVV10 was typically 25 to 40% narrower than HSE06's."]}, "run_times": {"relaxation_and_ground_state": ["r²SCAN+rVV10 single point (17 atoms, 36 k-points, spin-polarised): 8 s on 4 vCPUs (AMD EPYC).", "r²SCAN+rVV10 relaxation, 2 runs (17 atoms): 4 s (150 k-points, 2 steps) and 7 s (36 k-points, 8 steps) on 16 vCPUs (AMD EPYC).", "r²SCAN+rVV10 single point with band energies, 2 runs (17 atoms, 36 k-points): 3 s (bands at 30 k-points) and 4 s (bands at 40 k-points) on 16 vCPUs (AMD EPYC).", "Together these used 5.3 vCPU-minutes."]}}